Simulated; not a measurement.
{"formula": "Rb4CuAuAs2", "space_group": "C2/m", "property": "orbital make-up of the electronic states", "method": {"name": "r²SCAN+rVV10, with Löwdin's projections of the states", "program": "our DFT code", "known_error": "In our tests on 61 crystals, our DFT code and VASP agreed within 0.05 eV on a centre and 1 point on a share nine times in ten, but another choice of orbitals often changes a share by 10 to 60% of itself, and typically moves a centre by 0.1 eV, or by 0.3 for an early metal's d and 0.7 for a metal's p."}, "notes": ["Our DFT code projects the states on free atoms' orbitals, made orthogonal by Löwdin's method, and our own script averages over energy, so counts and shares are approximate.", "A shell's centre is the mean energy of the middle 80% of its filled states, over all its element's atoms, and its marks are the means around their 10% and 90% points. Its count includes its share of the bonds, so a formally empty shell has one too.", "Energies are from the valence-band top, and states are counted down to −12 eV, or −17 for Rb 4p, As 4s and As 4p. A shell may have gaps between its marks, so its centre is a mean and needn't be a level. Weight in a distant band can pull a mark far out, and the centre too.", "The shares of the highest filled and the lowest empty state are means over any states that are degenerate with them. Those within 0.3 eV can differ, since a flatter band nearby can outweigh that state.", "These states are calculated without spin–orbit coupling, which would split Au 5d and Rb 4p.", "The remaining notes are on the crystal's structure and ground state.", "The gap in r²SCAN+rVV10 is typically 20 to 30% too narrow, by our tests."], "caution": "Some of these results are doubtful; see the notes after them.", "structure": {"cell": {"a": 7.738, "b": 10.397, "c": 6.127, "beta": 91.32}, "sites": [["Rb", "8j", 0.1484, 0.3304, 0.2534], ["Cu", "2a", 0, 0, 0], ["Au", "2c", 0, 0, 0.5], ["As", "4i", 0.2408, 0, 0.2342]], "relaxed_in": "r²SCAN+rVV10", "starting_structure": "a calculated one from the Open Quantum Materials Database"}, "values": {"filled_shells": {"Rb 4p": {"electrons_per_atom": 6.0, "centre_eV": -12.28, "lower_mark_eV": -12.6, "upper_mark_eV": -11.9}, "Cu 3d": {"electrons_per_atom": 9.8, "centre_eV": -1.94, "lower_mark_eV": -2.7, "upper_mark_eV": -1.1}, "Au 5d": {"electrons_per_atom": 9.7, "centre_eV": -3.91, "lower_mark_eV": -4.5, "upper_mark_eV": -2.9}, "As 4s": {"electrons_per_atom": 1.7, "centre_eV": -9.92, "lower_mark_eV": -10.6, "upper_mark_eV": -6.8}, "As 4p": {"electrons_per_atom": 4.5, "centre_eV": -1.53, "lower_mark_eV": -4.1, "upper_mark_eV": -0.3}}, "shares_within_0.3_eV_of_the_valence_band_top_percent": {"As 4p": 68, "Cu 3d": 13, "Au 5d": 5, "the rest": 13}, "shares_within_0.3_eV_of_the_conduction_band_bottom_percent": {"As 4p": 7, "As 4s": 2, "Cu 3d": 1, "the rest": 90}, "shares_of_the_highest_filled_state_percent": {"As 4p": 69, "Cu 3d": 13, "Au 5d": 6, "the rest": 12}, "shares_of_the_lowest_empty_state_percent": {"As 4p": 3, "the rest": 97}}, "ground_state": {"method": "r²SCAN+rVV10", "program": "our DFT code", "energy_above_hull_meV_per_atom": 0, "magnetic_order": "none"}, "notes_on_the_results": {"notes": ["The highest energy at which Rb 4p holds most of the states is −11.89 eV, and the next band begins 1.30 eV above that.", "The rest of the states lies in shells that aren't named, such as most elements' outer s, or in no orbital, as between the atoms. At the conduction-band bottom it is so large that the named shells are a poor description. Most metals' empty p shells aren't projected on, so their neighbours' counts and shares take in part of that weight."]}, "run_times": {"this_property": ["Our DFT code, r²SCAN+rVV10 single point with density of states (8 atoms, 4×4×4 k-mesh, 9×9×9 k-mesh for the density of states): 28 s on 16 vCPUs (Intel Xeon)."]}}